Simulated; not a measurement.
{"formula": "Sr3SbBO3", "space_group": "P6_3/mmc", "property": "spin–orbit splittings at the band edges", "method": {"name": "r²SCAN with spin–orbit coupling", "program": "dft", "known_error": "In our tests on 11 semiconductors with no atom heavier than tellurium, r²SCAN's split-off energies were typically 5% under the measured ones (in Carrier and Wei, arXiv:cond-mat/0403409), while its gaps are usually too narrow, and its spin splittings have had only one test against measurement (Sakano et al., arXiv:1205.3005)."}, "notes": ["The bands, and so the gap, were made self-consistent with spin–orbit coupling, with no atom moved.", "The crystal has an inversion, which with time reversal keeps every level twofold, so no band's spins are split.", "The remaining notes are on the crystal's structure and ground state.", "The gap in r²SCAN is typically 20 to 30% too narrow, by our tests.", "With spin–orbit coupling a gap in r²SCAN is usually too narrow, so it needn't be nearer the real one than the gap without."], "structure": {"cell": {"a": 5.344, "c": 13.673}, "sites": [["Sr", "2b", 0, 0, 0.25], ["Sr", "4f", "1/3", "2/3", 0.6112], ["Sb", "2a", 0, 0, 0], ["B", "2c", "1/3", "2/3", 0.25], ["O", "6h", 0.4829, 0.9658, 0.25]], "relaxed_in": "r²SCAN", "starting_structure": "a calculated one, made by putting other elements into a structure from the Materials Project or the Crystallography Open Database and relaxing it with the learned potential PET-OMat"}, "values": {"r²SCAN_gap_without_the_coupling_eV": 2.59, "r²SCAN_gap_with_the_coupling_eV": 2.44, "valence_top_at": "Γ", "conduction_bottom_at": "M", "valence_spin_splitting_meV": 0, "valence_spin_splitting_coefficient_α_eV_Å": 0, "conduction_spin_splitting_meV": 0, "conduction_spin_splitting_coefficient_α_eV_Å": 0}, "ground_state": {"method": "r²SCAN", "program": "dft", "energy_above_hull_meV_per_atom": 0, "magnetic_order": "none"}, "notes_on_the_results": {"notes": ["Without the coupling, neither edge is a threefold level that lies clear of the other bands, so no split-off energy is given."]}, "run_times": {"this_property": ["r²SCAN+SOC single point with band energies (16 atoms, 50 k-points, with a search for the band edges over many further k-points): 12 s on 16 vCPUs (AMD EPYC)."]}}